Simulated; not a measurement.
{"material": "amorphous Zr₆₂Ti₃₈", "nominal_atomic_percent": {"Ti": 38.0, "Zr": 62.0}, "how_its_cells_were_made": "The learned potential PET-MAD-S 1.6 cooled 6 melts of about 100 atoms (starting temperature 1600 to 1800 K) at 43 to 130 K/ps, with its pressure corrected to DFT's, to 45% of their starting temperature, and then to 300 K in a few ps. VASP, in r²SCAN at one k-point, without spin, then relaxed each glass's atoms and volume at 0 K. So fast a quench leaves more disorder than a real glass has, and the composition may really crystallise or unmix.", "cell": "Number 1 of 3. One cell's values scatter about the glass's.", "atoms_in_the_cell": {"Ti": 38, "Zr": 62}, "structure": {"method": "A learned potential's quench, relaxed in r²SCAN by VASP.", "cubic_cell_side_angstrom": 12.811, "positions_angstrom": {"Ti": [[0.88, 1.77, 5.94], [5.71, 0.83, 0.54], [4.32, 7.06, 11.82], [10.98, 6.9, 3.72], [8.21, 6.42, 3.0], [1.92, 5.73, 12.25], [7.93, 4.56, 0.99], [6.22, 5.06, 11.69], [8.68, 6.35, 8.9], [7.88, 8.99, 2.38], [12.74, 2.59, 8.78], [6.73, 0.33, 6.23], [4.81, 5.12, 4.15], [5.38, 2.75, 5.17], [8.89, 12.45, 12.29], [7.7, 7.2, 12.65], [12.33, 9.34, 4.46], [9.52, 8.79, 7.98], [4.87, 11.99, 8.28], [8.72, 9.88, 0.05], [3.21, 7.47, 4.4], [5.11, 9.08, 2.52], [6.72, 8.16, 7.46], [10.62, 3.49, 0.43], [2.37, 10.57, 8.53], [7.4, 10.79, 7.59], [0.75, 7.78, 2.76], [9.13, 5.1, 11.36], [5.75, 3.15, 2.15], [7.44, 4.0, 4.05], [11.66, 10.28, 6.97], [3.01, 1.31, 0.63], [6.02, 6.85, 9.68], [12.56, 5.43, 1.48], [11.43, 7.51, 6.3], [10.11, 6.29, 0.85], [2.76, 8.32, 1.15], [6.78, 11.44, 1.56]], "Zr": [[0.02, 2.99, 3.49], [10.09, 8.02, 10.98], [7.11, 4.01, 9.24], [6.32, 7.64, 4.81], [4.45, 12.6, 3.11], [2.59, 1.49, 8.33], [2.96, 3.94, 6.16], [5.8, 9.49, 12.49], [11.38, 10.95, 12.08], [1.15, 5.07, 8.22], [5.51, 6.29, 1.61], [0.2, 12.43, 8.98], [2.06, 7.38, 9.84], [11.03, 1.41, 11.07], [9.32, 12.02, 6.12], [1.91, 2.78, 10.87], [6.13, 5.21, 6.71], [9.37, 9.07, 5.03], [2.54, 5.5, 2.34], [12.44, 9.41, 9.49], [1.38, 8.32, 6.74], [6.44, 12.08, 10.88], [4.9, 1.98, 10.82], [1.46, 11.56, 6.13], [5.53, 1.96, 7.99], [7.03, 0.97, 3.59], [0.79, 3.04, 0.62], [11.93, 12.15, 4.47], [3.61, 11.21, 0.74], [0.79, 5.73, 4.82], [1.46, 0.32, 3.05], [3.83, 6.86, 7.37], [2.65, 10.12, 3.64], [9.4, 11.55, 2.64], [8.25, 0.81, 8.87], [3.14, 2.64, 3.35], [11.5, 6.53, 8.86], [6.66, 10.73, 4.57], [10.16, 4.33, 3.21], [10.02, 11.37, 9.48], [10.12, 3.64, 9.08], [12.72, 7.92, 12.45], [4.65, 9.4, 9.55], [11.51, 0.54, 1.35], [8.46, 2.84, 6.52], [7.88, 2.31, 11.57], [3.96, 4.71, 9.6], [9.0, 6.0, 5.96], [12.22, 4.91, 11.27], [0.53, 10.59, 1.62], [3.82, 0.4, 5.82], [2.03, 9.79, 11.43], [10.83, 8.97, 1.84], [11.54, 4.09, 6.27], [7.67, 9.46, 10.07], [0.87, 12.78, 12.0], [4.01, 3.93, 0.1], [11.09, 1.16, 7.13], [4.26, 9.84, 6.28], [10.12, 1.53, 4.21], [8.6, 1.66, 1.51], [3.46, 12.27, 10.7]]}}, "density": {"method": "The volume that VASP's r²SCAN gave after the learned potential's quench.", "known_error": "Against 31 measured amorphous metals it was 3% high on average, and its root-mean-square error in a change was 9%.", "g_per_cm3": 5.9}, "resistivity": {"method": "Calculated by the Kubo–Greenwood formula, in r²SCAN without spin, by our plane-wave PAW DFT code, at 500 eV on a shifted 3×3×3 mesh. The formula's delta function is broadened to a half-width of 0.1 eV at 1/e of its height. The conductivity is averaged over the axes. The structure is VASP's relaxed one, with no thermal motion, so the temperature enters only by the Fermi function. Spin–orbit coupling, localisation beyond the cell, and a real sample's impurities, voids and surfaces are left out.", "known_error": "It narrowly missed our bar on 93 measured amorphous metals with under 40% of Mn, Fe and Co. It was about 10% low on average, and the root-mean-square error of the logarithm was 26% (32% among films), against 53% for one constant. By a split made afterwards, the 71 that are based on transition metals give 21% against 28%, with 83% of clearly different pairs in the right order, where our bar is 85%. All ten that measure over 300 µΩ cm came out at 0.4 to 0.7 of that. Only one of the 93 held nitrogen, and none was a boride or phosphide of an early transition metal.", "cautions": ["Some of these results are doubtful; see the notes after them."], "at_300_k_microohm_cm": 158.0, "at_other_broadenings_microohm_cm": {"0.05 eV": 166.0, "0.2 eV": 153.0, "0.4 eV": 147.0}, "notes_on_the_results": {"cautions": ["In this cell, the program found no broadening at which the conductivity is level at 300 K.", "Among the checked alloys that were calculated at 100 to 200 µΩ cm, one constant did as well as this method (22%), so a small difference from another such alloy may not be real."]}}, "density_of_states": {"method": "Our sums over the same levels, in r²SCAN without spin, by our plane-wave PAW DFT code, each broadened by exp(−x²/s²) with s = 0.15 eV, and counting both spins.", "known_error": "It wasn't checked against measurements. A measured Sommerfeld coefficient is larger than the bare one, by the electrons' coupling to vibrations and spins.", "at_the_fermi_level_per_ev_and_atom": 1.2}, "run_times": ["r²SCAN ground state and Kubo–Greenwood sums in our DFT code (100 atoms): 430 s on 16 vCPUs (AMD EPYC)."]}